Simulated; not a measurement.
{"formula": "MgSiAsP", "space_group": "I2_12_12_1", "property": "point defect", "of": {"defect": "As on P's site"}, "method": {"name": "DD-RSH-CAM supercell at one k-point, with the atoms held where r²SCAN left them after a search in PBEsol, and corrected for its size", "program": "VASP 6.6.1, with our DFT code for the band gap and the permittivities, and pydefect 0.10.1 for the correction"}, "notes": ["Charges from +2 to −2 were calculated, in a supercell of 48 atoms whose images lie 10.6 Å apart. There, at one mean-value k-point, away from Γ, VASP relaxed 16 defect structures with PBEsol, and then, with r²SCAN, the best at each charge that the defect held. A relaxation stops, often at its first step in the second functional, once it is predicted to gain under 4 meV more in the first or 8 meV in the second, and that gain is counted. One that runs out of steps may have up to 50 meV left. The size correction (after Kumagai and Oba) uses a static permittivity of 10.3 to 10.7 by axis.", "An electron that might trap itself beside it wasn't sought. Only the nearest neighbours are listed, so longer bonds may be left out.", "The remaining notes are on the crystal's structure and ground state.", "The gap in r²SCAN is typically 20 to 30% too narrow, by our tests."], "values": {"host_band_gap_eV": 2.03, "stable_charges": [0], "transition_levels": []}, "structure": {"cell": {"a": 5.78, "b": 5.853, "c": 10.44}, "sites": [["Mg", "4c", 0, 0.25, 0.1172], ["Si", "4c", 0, 0.25, 0.621], ["As", "4a", 0.2838, 0, 0.25], ["P", "4b", 0.25, 0.5452, 0]], "relaxed_in": "r²SCAN", "starting_structure": "a calculated one, made by putting other elements into a structure from the Materials Project or the Crystallography Open Database and relaxing it with the learned potential PET-OMat"}, "ground_state": {"method": "r²SCAN", "program": "our DFT code", "energy_above_hull_meV_per_atom": 5, "magnetic_order": "none"}, "notes_on_the_results": {"notes": ["VASP then ran DD-RSH-CAM on two of the defect's structures and on the perfect cell, with the atoms held. Those are the states that were stable in r²SCAN or might become so, and the hybrid hasn't tested any other charge. The valence-band top is the perfect cell's highest level, moved by r²SCAN's step from its k-point to the true top, and the gap of 2.0 eV is DD-RSH-CAM's by our DFT code. DD-RSH-CAM's share of exact exchange falls from 100% at short range to 12% at long range, which is the inverse of the crystal's electronic permittivity, and is half way between at 0.4 Å.", "The defect is neutral at every Fermi level, with no level found in the gap. No positive state was found to be stable in the gap (though the crossing (+1/0) lies only 0.04 eV inside the valence band). No negative state was found to be stable in the gap.", "Counting from the valence-band top, the study from r²SCAN's energies, in HSE06's gap of 1.9 eV, has no level in the gap.", "At a charge of 0, it has 2 Si at 2.35 Å and 2 Mg at 2.62 Å, where P had 2 Si at 2.26 Å and 2 Mg at 2.56 Å."], "on_the_method": {"known_error": "This sort of defect wasn't checked systematically, but donors' levels deeper than 0.1 eV were 0.4 eV from measured ones on average, and anion vacancies' 0.2 eV."}}, "run_times": {"this_property": ["Our DFT code, r²SCAN DFPT permittivity and Born charges with their ground state (8 atoms, 96 k-points, further k-points of its own for the field's response): 24 s on 16 vCPUs (AMD EPYC).", "Our DFT code, RPA@r²SCAN dielectric matrix at one q-point with its ground state (8 atoms, 4 k-points, 737 empty bands, 150 eV screening cutoff): 13 s on 16 vCPUs (Intel Xeon).", "Our DFT code, DD-RSH-CAM single point (8 atoms, 4×4×4 k-mesh): 59 s on 16 vCPUs (Intel Xeon Platinum 8124M).", "Our DFT code, DD-RSH-CAM's screened stand-in single point with band energies (8 atoms, 4×4×4 k-mesh, bands at 3 k-points): 63 s on 16 vCPUs (Intel Xeon).", "Our DFT code, r²SCAN single point (8 atoms, 72 k-points): 10 s on 4 vCPUs (AMD EPYC).", "Our DFT code, HSE06 single point with band energies (8 atoms, 4×4×4 k-mesh, bands at 3 k-points): 42 s on 16 vCPUs (AMD EPYC).", "Our DFT code, r²SCAN single point with band energies (8 atoms, 5×5×5 k-mesh, bands at 4 k-points): 11 s on 4 vCPUs (AMD EPYC).", "Our DFT code, r²SCAN DFPT Γ-point phonons, permittivity and Born charges with their ground state (8 atoms, 96 k-points, further k-points of its own for the field's response): 31 s on 16 vCPUs (AMD EPYC).", "pydefect, finite-size charge corrections, 16 runs: 2 to 3 s each on 4 vCPUs (AMD EPYC), summing to 34 s.", "Its runs, timed or not, include those on the perfect crystal, and the semilocal search for the defect's structures."]}}